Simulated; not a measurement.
{"formula": "ThPd2Si2", "space_group": "I4/mmm", "property": "optical response and colour of a metal", "method": {"name": "r²SCAN", "program": "dft", "known_error": "In our tests on 21 metals, its reflectance near 633 nm missed the measured one by 4 percentage points in the median, but by 19 to 28 in copper, TiN and AuAl₂, and in an earlier test by 38 in VN."}, "notes": ["The spectrum is that of independent particles, without local fields or spin–orbit coupling. The free electrons' damping isn't calculated, but taken as 0.1 eV. The transitions between bands are smeared by 0.1 eV, and their lifetimes, which would smooth peaks and dips, are left out.", "A reflectance is a flat surface's at normal incidence, and the colour is that of its mirror reflection in daylight. They and ε are means over polarisations. The film is free-standing and has that mean ε, and the sunlight is AM1.5G. The sphere is far smaller than the wavelength, and a value for a range is a mean over photon energy. The dip is the lowest clear local minimum from 390 to 750 nm, and its place is only rough.", "The lowest plasmon is taken as the first energy at which ε₁ rises through zero with an ε₂ under 2, or under 5 if that zero is sharp. The strongest peak of energy loss can lie far higher. Over 8 eV ε₁ often grazes zero, so the plasmon can be many eV wide, and another zero could have counted. Its energy hasn't been tested against measurement."], "caution": "The crystal's structure or ground state is in some doubt; see the notes after the results.", "values": {"unscreened_plasma_energy_of_free_electrons_eV": 4.94, "least_unscreened_plasma_energy_over_polarisations_eV": 4.38, "polarisation_of_plasmon_and_onset": "along c", "lowest_plasmon_eV": 15.35, "interband_onset_eV": null, "reflectance_percent": {"450 nm": 44, "550 nm": 51, "633 nm": 49, "650 nm": 49}, "permittivity_at_633_nm": {"ε1": 2.3, "ε2": 17}, "dip_in_reflectance": {"wavelength_nm": 700, "reflectance_percent": 49}, "interband_ε2": {"0.5 eV": 20, "0.75 eV": 29, "1 eV": 22, "1.25 eV": 17, "1.5 eV": 17, "2 eV": 16, "3 eV": 8.2, "5 eV": 9.4}, "colour_CIELAB": {"L*": 76, "a*": -6, "b*": 6, "C*": 9}, "sunlight_absorbed_by_an_opaque_piece_percent": 46, "daylight_through_a_10_nm_film_percent": 27, "width_of_hyperbolic_range_eV": 0.0, "absorption_of_a_small_sphere_in_water_um2_per_um3": {"400 to 700 nm": 20, "700 to 1350 nm": 7.1}, "mean_interband_ε2_from_800_to_2500_nm": 22}, "structure": {"cell": {"a": 4.224, "c": 10.006}, "sites": [["Th", "2a", 0, 0, 0], ["Pd", "4d", 0, 0.5, 0.25], ["Si", "4e", 0, 0, 0.3815]], "relaxed_in": "r²SCAN", "starting_structure": "a calculated one from the Materials Project"}, "ground_state": {"method": "r²SCAN", "program": "dft", "energy_above_hull_meV_per_atom": 0, "magnetic_order": "none"}, "notes_on_the_results": {"notes": ["The free electrons' plasma energy is 4.94 eV (4.4 across c and 5.9 along c). The plasmon is given for light polarised along c, where the crystal conducts best. That polarisation's ε₁ first rises through zero at 2.79 eV, but with an ε₂ of 7.5 that is too damped to count as a plasmon. The lowest zero that is sharp, or has little loss, is the plasmon at 15.35 eV.", "Up to 8 eV, the mean ε₂ of the transitions between bands has local peaks of 29 at 0.8 eV and 12 at 6.0 eV. For light polarised along c, the ε₂ of the transitions between bands is already over 1 at 0.3 eV, the lowest energy that is looked at, so no onset is given. A clear window, in which it stays under 1 just above the plasmon, is looked for only where the plasmon lies under 5 eV.", "At 633 nm, by axis, ε is 4.3 + 18i across c and −1.7 + 15i along c. Depending on the polarisation, it reflects 48% across c and 51% along c, a contrast of 3 points.", "The absorption of a small sphere of it in water has no strong, clear peak between 0.5 and 5 eV. The sphere's plasmon needs ε₁ near −3.5 and a small ε₂.", "From 1.22 eV to 2.35 eV, ε₁ is negative for one polarisation and positive for another, and that is the widest of several such stretches. But to count as hyperbolic it has to be larger in size than ε₂ in both, and no such range is 0.05 eV wide. Within that stretch it comes nearest at 2.23 eV, where ε is 3.9 + 19i across c and −2.9 + 14i along c.", "The remaining notes are on the crystal's structure and ground state.", "Learned potentials relaxed some other structures of this formula and put them higher, and DFT didn't calculate them, so one may still be lower."]}, "run_times": {"this_property": ["r²SCAN single point with independent-particle optics (5 atoms, 600 k-points, 49 empty bands): 2.8 min on 4 vCPUs (AMD EPYC)."]}}